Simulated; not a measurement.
{"subject": "A step of wet etching: the Si–N bond of Si(NH₂)F₂–N(SiH₃)₂, attacked in water by HF with HCl, with 3 further water molecules", "context": "The cluster is a free molecule that stands for one site of silicon nitride, with no lattice to hold it. The etchant is met in HF–HCl cleans. Clusters and etchants are crossed systematically, so this needn't be a workable etch, and one step's rate isn't a film's etch rate.", "cluster_smiles": "N[Si:1](F)(F)[N:2]([SiH3])[SiH3]", "etchant_smiles": "[FH:3].Cl", "numbered_atoms": "1 is the centre, 2 leaves it, and 3 or an atom like it attacks. Protons on N, O, S and halogens are free to move, so the names are of the starting forms.", "total_charge": 0, "method": {"search": "A learned potential (OrbMol-v2), with a correction for the solvent that we fitted to DFT, searched at random for the complexes, intermediates and saddles, with protons passing directly or by way of the other molecules. It kept only paths on which the named etchant breaks the named bond, though a water may bind the centre too, and which leave the cluster's other bonds whole. So an attack by another of the molecules, on another bond or on a capping group may be faster. Most of that search ran on a quicker network that we taught to copy the potential, which then refined the lowest. All structures are closed shells, so no path by way of radicals, or of the solid's own electrons and holes, was searched.", "structures_and_vibrations": "B3LYP-D4 in PySCF, in a C-PCM continuum of water with SMD's radii (but at least 2 Å for metals), then converged the lowest candidates, followed each saddle downhill to both its ends by relaxations in short steps, and gave the vibrations, by differences of its forces. Its basis is def2-SVP on H to F, and def2-TZVP on heavier atoms without the main groups' f functions, with diffuse functions on N, chalcogens and halogens. Every structure, vibration and energy here is from DFT or beyond. ", "energies": "Final energies are single points by PySCF, in the def2-TZVPD basis with density fitting, in SMD's continuum of water at 25 °C, with SMD18's radii for Br and I and at least 2 Å for each metal. Elements past Kr have def2's scalar-relativistic core potentials, and there is no other relativity, no spin–orbit coupling and no counterpoise correction. The second continuum is C-PCM, with 1.2 times the van der Waals radii (1.32 Å for H, and at least 2.4 Å for metals) and no surface tensions. The values in a vacuum are on the same structures. There most ions with two or more negative charges don't bind their last electrons, which only the basis holds in. CCSD(T) is a composite estimate of its basis limit in a vacuum, with ωB97M-V's solvation energy added: Hartree–Fock in quadruple zeta, MP2's correlation extrapolated from triple and quadruple zeta (both by PySCF), and Psi4's DLPNO-CCSD(T) less its local MP2 in triple zeta, with its normal cut-offs, but for a tight one on pairs and looser ones on triples. The bases are jun-cc-pV(n+d)Z for H, B to F and Al to Cl, cc-pwCVnZ for the d block, and aug-cc-pwCVnZ less its highest diffuse shell for the heavier p block, with core potentials from Cu on. The d block's outer cores and the heavier p block's d shells are correlated, and other cores are frozen. On 14 small reactions of ours, the local approximation was 0.014 eV (0.6% of their mean size) from canonical CCSD(T) on average, and at most 0.04 eV (3%), and bound every complex a little too weakly.", "charges_and_bond_orders": "Charges, Wiberg's bond orders (both in intrinsic atomic orbitals) and frontier levels are ωB97M-V's in SMD. Atoms are numbered by their lines in that point's own structure, and angles are in degrees.", "free_energies": "A free energy adds to each method's energy the zero-point and thermal terms of a rigid rotor and harmonic oscillator, with Grimme's free-rotor entropy for soft modes, at 1 mol/L. Each state is the lowest arrangement that was found for it, with no symmetry number or entropy of conformers, so values are for one bond. Changes of conformer and of hydrogen bonds, the moves of protons away from an intermediate's centre or within the reactants' and products' complexes, and a metal's uptake of water are all taken to be fast.", "barriers_and_rates": "The barrier is the largest rise in free energy along the path, from the separate reactants, their complex, or any intermediate that is reached before that rise's top. B3LYP-D4, with estimated thermal terms, judges which minima off the path are so reached. But where such a minimum seemed deep enough to raise the barrier, and its way in lay within about 30 kJ/mol of that top, ωB97M-V at 25 °C settles it for all methods. Every method's barrier is along the path that is lowest by ωB97M-V, which needn't be its own lowest. Rates are Eyring's, with no tunnelling or recrossing. The continuum is that of pure water at 25 °C at every temperature, which is a rough stand-in for a hot or concentrated bath, and its own entropy is counted in the energy. Bringing molecules together costs a gas's entropy here, so a barrier from the separate reactants probably grows too fast with temperature, by roughly 15 kJ/mol in 100 K, and these rates give no reliable activation energy."}, "known_errors": "These calculations missed their check against measurements, in every method. On 31 measured rates of molecules in water, ωB97M-V's barriers are 13 kJ/mol (17%) off on average, which is over a hundredfold in rate. It orders 49 of 53 clearly different pairs of molecules' rates rightly, but its differences are about as far off as the measured ones are large. Against 19 etch rates of Si, Ge and their compounds, each taken as one site's barrier, it's 27 kJ/mol (30%) off, and orders only 16 of 21 clear pairs rightly, so it doesn't predict selectivities. Its 22 activation energies are 30 kJ/mol (51%) too low on average. No molecule tested an oxidation, fluoride's attack on Si, or any bond of Si or Ge but Si–O, and nothing tested HfO₂, ZrO₂, a low-k film or any III–V compound but AlN. For Si–N bonds, ωB97M-V's barriers are 38 kJ/mol (40%) too low on average against six etch rates of silicon nitride, and they wrongly make it faster than silica in dilute HF. In our own tests, three new searches in place of the one, with an earlier and less thorough way of following them up, moved 102 barriers by 4 kJ/mol (6%) on average, 13 of them by over 10, and by at most 26. Converging and vibrating the structures again in a triple-zeta basis on every atom moved 21 smaller cases' barriers by 1.2 kJ/mol (1.4%) on average, and by at most 4. The forces leave out the grid's response. Adding it, on a finer grid, moved 34 structures' free energies by 0.3 kJ/mol on average (0.4% of a typical barrier), and by at most 3.", "separate_reactants": {"about": "The zero of every level is the cluster alone at 1 mol/L, and the etchant together with its waters at 1 mol/L, each in the continuum. That leaves out the coming together of Cl⁻, H₃O⁺ and HF from a dilute bath, whose free energy is +45 kJ/mol by ωB97M-V at 1 mol/L, from three waters round each.", "cluster": {"centre": "Si2", "centre's_charge": 1.95, "centre's_neighbours": [{"atoms": "Si2–N5", "group": "N(Si)(Si), which leaves", "length_ang": 1.698, "bond_order": 0.79, "charge": -1.35, "hydrogen_bonds_accepted": 0}, {"atoms": "Si2–N1", "group": "NH₂", "length_ang": 1.677, "bond_order": 0.87, "charge": -1.05, "hydrogen_bonds_accepted": 0, "angle_from_the_leaving_atom": 112}, {"atoms": "Si2–F3", "group": "F", "length_ang": 1.615, "bond_order": 0.62, "charge": -0.58, "hydrogen_bonds_accepted": 0, "angle_from_the_leaving_atom": 108}, {"atoms": "Si2–F4", "group": "F", "length_ang": 1.611, "bond_order": 0.63, "charge": -0.58, "hydrogen_bonds_accepted": 0, "angle_from_the_leaving_atom": 113}], "highest_filled_eV": -10.214, "lowest_empty_eV": 0.811}, "etchant_with_its_waters": {"molecules": "Cl⁻ + HF + H₃O⁺ + 2 H₂O", "highest_filled_eV": -9.801, "imaginary_modes_counted_as_real_per_cm": ["38i"]}}, "mechanism": "associative: the centre takes a new group, and the bond breaks afterwards", "lowest_path_found": [{"point": "the reactants' complex", "molecules": "Si₃H₉N₂F₂⁺ + HF + Cl⁻ + 3 H₂O", "free_energy_at_25_C_kJ_per_mol": {"ωB97M-V": 13.3, "PBE0-D3(BJ)": 14.4, "r²SCAN-D4": 15.0, "LC-ωPBE-D3(BJ)": 15.1, "ωB97M-V in C-PCM": 9.1}, "energy_without_thermal_terms_by_ωB97M-V_kJ_per_mol": -50.8, "centre": "Si2", "centre's_charge": 2.0, "centre's_neighbours": [{"atoms": "Si2–N5", "group": "N(Si)(Si), which leaves", "length_ang": 1.668, "bond_order": 0.87, "charge": -1.34, "hydrogen_bonds_accepted": 0}, {"atoms": "Si2–N1", "group": "NH₃", "length_ang": 1.79, "bond_order": 0.6, "charge": -0.82, "hydrogen_bonds_accepted": 0, "angle_from_the_leaving_atom": 114}, {"atoms": "Si2–F3", "group": "F", "length_ang": 1.586, "bond_order": 0.68, "charge": -0.55, "hydrogen_bonds_accepted": 0, "angle_from_the_leaving_atom": 114}, {"atoms": "Si2–F4", "group": "F", "length_ang": 1.591, "bond_order": 0.66, "charge": -0.56, "hydrogen_bonds_accepted": 0, "angle_from_the_leaving_atom": 113}]}, {"point": "saddle 1", "what": "Between the two ends of its descents, Si2–F8 forms and H23 moves from F8 to O10.", "unstable_mode_per_cm": "148i", "that_mode_mostly_changes": ["Si2–F8", "O10–H23", "F8–H23"], "free_energy_at_25_C_kJ_per_mol": {"ωB97M-V": 13.1, "PBE0-D3(BJ)": 19.8, "r²SCAN-D4": 14.9, "LC-ωPBE-D3(BJ)": 18.1, "ωB97M-V in C-PCM": 13.8}, "energy_without_thermal_terms_by_ωB97M-V_kJ_per_mol": -55.0, "note": "By ωB97M-V, with the thermal terms, it lies under a neighbouring minimum, and so is no barrier from that side.", "centre": "Si2", "centre's_charge": 1.97, "centre's_neighbours": [{"atoms": "Si2–N5", "group": "N(Si)(Si), which leaves", "length_ang": 1.68, "bond_order": 0.84, "charge": -1.34, "hydrogen_bonds_accepted": 0}, {"atoms": "Si2–N1", "group": "NH₃", "length_ang": 1.796, "bond_order": 0.61, "charge": -0.81, "hydrogen_bonds_accepted": 0, "angle_from_the_leaving_atom": 119}, {"atoms": "Si2–F3", "group": "F", "length_ang": 1.621, "bond_order": 0.61, "charge": -0.58, "hydrogen_bonds_accepted": 0, "angle_from_the_leaving_atom": 105}, {"atoms": "Si2–F4", "group": "F", "length_ang": 1.592, "bond_order": 0.67, "charge": -0.55, "hydrogen_bonds_accepted": 0, "angle_from_the_leaving_atom": 119}, {"atoms": "Si2–F8", "group": "FH", "length_ang": 2.368, "bond_order": 0.14, "charge": -0.56, "hydrogen_bonds_accepted": 0, "angle_from_the_leaving_atom": 83}], "other_changing_bonds": [{"atoms": "F8–H23", "length_ang": 1.109, "bond_order": 0.44}, {"atoms": "O10–H23", "length_ang": 1.246, "bond_order": 0.38}]}, {"point": "intermediate 1", "what": "an adduct", "molecules": "Si₃H₉N₂F₃ + Cl⁻ + H₃O⁺ + 2 H₂O", "free_energy_at_25_C_kJ_per_mol": {"ωB97M-V": -39.0, "PBE0-D3(BJ)": -33.6, "r²SCAN-D4": -39.1, "LC-ωPBE-D3(BJ)": -34.0, "ωB97M-V in C-PCM": -33.3}, "energy_without_thermal_terms_by_ωB97M-V_kJ_per_mol": -121.5, "centre": "Si2", "centre's_charge": 1.95, "centre's_neighbours": [{"atoms": "Si2–N5", "group": "N(Si)(Si), which leaves", "length_ang": 1.72, "bond_order": 0.79, "charge": -1.32, "hydrogen_bonds_accepted": 0}, {"atoms": "Si2–N1", "group": "NH₃", "length_ang": 1.856, "bond_order": 0.54, "charge": -0.79, "hydrogen_bonds_accepted": 0, "angle_from_the_leaving_atom": 120}, {"atoms": "Si2–F3", "group": "F", "length_ang": 1.637, "bond_order": 0.61, "charge": -0.57, "hydrogen_bonds_accepted": 1, "angle_from_the_leaving_atom": 123}, {"atoms": "Si2–F4", "group": "F", "length_ang": 1.685, "bond_order": 0.51, "charge": -0.62, "hydrogen_bonds_accepted": 0, "angle_from_the_leaving_atom": 95}, {"atoms": "Si2–F8", "group": "F", "length_ang": 1.727, "bond_order": 0.47, "charge": -0.59, "hydrogen_bonds_accepted": 1, "angle_from_the_leaving_atom": 93}]}, {"point": "saddle 2", "what": "Between the two ends of its descents, Si2–O10 forms and H23 moves from O12 to O11.", "unstable_mode_per_cm": "333i", "that_mode_mostly_changes": ["O11–H23", "O12–H23"], "free_energy_at_25_C_kJ_per_mol": {"ωB97M-V": -34.6, "PBE0-D3(BJ)": -22.2, "r²SCAN-D4": -34.5, "LC-ωPBE-D3(BJ)": -29.7, "ωB97M-V in C-PCM": -27.5}, "energy_without_thermal_terms_by_ωB97M-V_kJ_per_mol": -112.0, "centre": "Si2", "centre's_charge": 1.9, "centre's_neighbours": [{"atoms": "Si2–N5", "group": "N(Si)(Si), which leaves", "length_ang": 1.776, "bond_order": 0.66, "charge": -1.33, "hydrogen_bonds_accepted": 0}, {"atoms": "Si2–N1", "group": "NH₃", "length_ang": 1.939, "bond_order": 0.46, "charge": -0.76, "hydrogen_bonds_accepted": 0, "angle_from_the_leaving_atom": 96}, {"atoms": "Si2–F3", "group": "F", "length_ang": 1.674, "bond_order": 0.55, "charge": -0.62, "hydrogen_bonds_accepted": 0, "angle_from_the_leaving_atom": 101}, {"atoms": "Si2–F4", "group": "F", "length_ang": 1.679, "bond_order": 0.52, "charge": -0.62, "hydrogen_bonds_accepted": 0, "angle_from_the_leaving_atom": 96}, {"atoms": "Si2–F8", "group": "F", "length_ang": 1.683, "bond_order": 0.51, "charge": -0.62, "hydrogen_bonds_accepted": 0, "angle_from_the_leaving_atom": 96}, {"atoms": "Si2–O10", "group": "OH₂", "length_ang": 2.123, "bond_order": 0.28, "charge": -0.66, "hydrogen_bonds_accepted": 1, "angle_from_the_leaving_atom": 177}], "other_changing_bonds": [{"atoms": "O11–H23", "length_ang": 1.231, "bond_order": 0.4}, {"atoms": "O12–H23", "length_ang": 1.189, "bond_order": 0.43}]}, {"point": "intermediate 2", "what": "an adduct", "molecules": "Si₃H₁₁N₂OF₃ + Cl⁻ + H₃O⁺ + H₂O", "free_energy_at_25_C_kJ_per_mol": {"ωB97M-V": -40.9, "PBE0-D3(BJ)": -26.6, "r²SCAN-D4": -39.0, "LC-ωPBE-D3(BJ)": -34.1, "ωB97M-V in C-PCM": -36.2}, "energy_without_thermal_terms_by_ωB97M-V_kJ_per_mol": -126.7, "centre": "Si2", "centre's_charge": 1.89, "centre's_neighbours": [{"atoms": "Si2–N5", "group": "N(Si)(Si), which leaves", "length_ang": 1.786, "bond_order": 0.65, "charge": -1.33, "hydrogen_bonds_accepted": 0}, {"atoms": "Si2–N1", "group": "NH₃", "length_ang": 1.939, "bond_order": 0.46, "charge": -0.76, "hydrogen_bonds_accepted": 0, "angle_from_the_leaving_atom": 93}, {"atoms": "Si2–F3", "group": "F", "length_ang": 1.709, "bond_order": 0.48, "charge": -0.58, "hydrogen_bonds_accepted": 1, "angle_from_the_leaving_atom": 95}, {"atoms": "Si2–F4", "group": "F", "length_ang": 1.678, "bond_order": 0.52, "charge": -0.62, "hydrogen_bonds_accepted": 0, "angle_from_the_leaving_atom": 96}, {"atoms": "Si2–F8", "group": "F", "length_ang": 1.696, "bond_order": 0.52, "charge": -0.6, "hydrogen_bonds_accepted": 1, "angle_from_the_leaving_atom": 97}, {"atoms": "Si2–O10", "group": "OH₂", "length_ang": 1.962, "bond_order": 0.37, "charge": -0.68, "hydrogen_bonds_accepted": 0, "angle_from_the_leaving_atom": 177}]}, {"point": "saddle 3", "what": "Between the two ends of its descents, H27 moves from O12 to N5.", "unstable_mode_per_cm": "517i", "that_mode_mostly_changes": ["N5–H27", "O12–H27"], "free_energy_at_25_C_kJ_per_mol": {"ωB97M-V": -43.1, "PBE0-D3(BJ)": -32.5, "r²SCAN-D4": -45.2, "LC-ωPBE-D3(BJ)": -42.0, "ωB97M-V in C-PCM": -41.4}, "energy_without_thermal_terms_by_ωB97M-V_kJ_per_mol": -118.9, "note": "By ωB97M-V, with the thermal terms, it lies under a neighbouring minimum, and so is no barrier from that side.", "centre": "Si2", "centre's_charge": 1.9, "centre's_neighbours": [{"atoms": "Si2–N5", "group": "N(Si)(Si), which leaves", "length_ang": 1.868, "bond_order": 0.57, "charge": -1.24, "hydrogen_bonds_accepted": 1}, {"atoms": "Si2–N1", "group": "NH₃", "length_ang": 1.939, "bond_order": 0.47, "charge": -0.75, "hydrogen_bonds_accepted": 0, "angle_from_the_leaving_atom": 179}, {"atoms": "Si2–F3", "group": "F", "length_ang": 1.686, "bond_order": 0.51, "charge": -0.62, "hydrogen_bonds_accepted": 0, "angle_from_the_leaving_atom": 93}, {"atoms": "Si2–F4", "group": "F", "length_ang": 1.68, "bond_order": 0.52, "charge": -0.62, "hydrogen_bonds_accepted": 0, "angle_from_the_leaving_atom": 93}, {"atoms": "Si2–F8", "group": "F", "length_ang": 1.672, "bond_order": 0.52, "charge": -0.63, "hydrogen_bonds_accepted": 0, "angle_from_the_leaving_atom": 92}, {"atoms": "Si2–O10", "group": "OH₂", "length_ang": 1.898, "bond_order": 0.39, "charge": -0.68, "hydrogen_bonds_accepted": 0, "angle_from_the_leaving_atom": 93}], "other_changing_bonds": [{"atoms": "N5–H27", "length_ang": 1.431, "bond_order": 0.31}, {"atoms": "O12–H27", "length_ang": 1.131, "bond_order": 0.51}], "other_imaginary_modes_counted_as_real_per_cm": ["26i"]}, {"point": "intermediate 3", "what": "an adduct", "molecules": "Si₃H₁₂N₂OF₃⁺ + Cl⁻ + 2 H₂O", "free_energy_at_25_C_kJ_per_mol": {"ωB97M-V": -93.1, "PBE0-D3(BJ)": -75.4, "r²SCAN-D4": -86.4, "LC-ωPBE-D3(BJ)": -88.8, "ωB97M-V in C-PCM": -89.6}, "energy_without_thermal_terms_by_ωB97M-V_kJ_per_mol": -185.5, "centre": "Si2", "centre's_charge": 1.92, "centre's_neighbours": [{"atoms": "Si2–N5", "group": "NH(Si)(Si), which leaves", "length_ang": 1.963, "bond_order": 0.47, "charge": -1.08, "hydrogen_bonds_accepted": 0}, {"atoms": "Si2–N1", "group": "NH₃", "length_ang": 1.915, "bond_order": 0.48, "charge": -0.76, "hydrogen_bonds_accepted": 0, "angle_from_the_leaving_atom": 180}, {"atoms": "Si2–F3", "group": "F", "length_ang": 1.676, "bond_order": 0.52, "charge": -0.62, "hydrogen_bonds_accepted": 0, "angle_from_the_leaving_atom": 90}, {"atoms": "Si2–F4", "group": "F", "length_ang": 1.676, "bond_order": 0.52, "charge": -0.62, "hydrogen_bonds_accepted": 0, "angle_from_the_leaving_atom": 90}, {"atoms": "Si2–F8", "group": "F", "length_ang": 1.669, "bond_order": 0.54, "charge": -0.62, "hydrogen_bonds_accepted": 0, "angle_from_the_leaving_atom": 90}, {"atoms": "Si2–O10", "group": "OH₂", "length_ang": 1.826, "bond_order": 0.46, "charge": -0.72, "hydrogen_bonds_accepted": 0, "angle_from_the_leaving_atom": 91}]}, {"point": "saddle 4", "what": "Between the two ends of its descents, H22 moves from O10 to O12.", "unstable_mode_per_cm": "350i", "that_mode_mostly_changes": ["O10–H22", "O12–H22"], "free_energy_at_25_C_kJ_per_mol": {"ωB97M-V": -72.0, "PBE0-D3(BJ)": -61.3, "r²SCAN-D4": -70.5, "LC-ωPBE-D3(BJ)": -73.1, "ωB97M-V in C-PCM": -67.7}, "energy_without_thermal_terms_by_ωB97M-V_kJ_per_mol": -155.8, "centre": "Si2", "centre's_charge": 1.91, "centre's_neighbours": [{"atoms": "Si2–N5", "group": "NH(Si)(Si), which leaves", "length_ang": 2.0, "bond_order": 0.43, "charge": -1.1, "hydrogen_bonds_accepted": 0}, {"atoms": "Si2–N1", "group": "NH₃", "length_ang": 1.925, "bond_order": 0.47, "charge": -0.77, "hydrogen_bonds_accepted": 0, "angle_from_the_leaving_atom": 89}, {"atoms": "Si2–F3", "group": "F", "length_ang": 1.687, "bond_order": 0.51, "charge": -0.62, "hydrogen_bonds_accepted": 0, "angle_from_the_leaving_atom": 87}, {"atoms": "Si2–F4", "group": "F", "length_ang": 1.678, "bond_order": 0.54, "charge": -0.63, "hydrogen_bonds_accepted": 0, "angle_from_the_leaving_atom": 178}, {"atoms": "Si2–F8", "group": "F", "length_ang": 1.68, "bond_order": 0.52, "charge": -0.61, "hydrogen_bonds_accepted": 0, "angle_from_the_leaving_atom": 88}, {"atoms": "Si2–O10", "group": "OH", "length_ang": 1.782, "bond_order": 0.51, "charge": -0.79, "hydrogen_bonds_accepted": 1, "angle_from_the_leaving_atom": 88}], "other_changing_bonds": [{"atoms": "O10–H22", "length_ang": 1.242, "bond_order": 0.38}, {"atoms": "O12–H22", "length_ang": 1.17, "bond_order": 0.45}]}, {"point": "intermediate 4", "what": "an adduct", "molecules": "Si₃H₁₁N₂OF₃ + Cl⁻ + H₃O⁺ + H₂O", "free_energy_at_25_C_kJ_per_mol": {"ωB97M-V": -77.6, "PBE0-D3(BJ)": -62.7, "r²SCAN-D4": -75.2, "LC-ωPBE-D3(BJ)": -74.0, "ωB97M-V in C-PCM": -79.4}, "energy_without_thermal_terms_by_ωB97M-V_kJ_per_mol": -165.4, "centre": "Si2", "centre's_charge": 1.91, "centre's_neighbours": [{"atoms": "Si2–N5", "group": "NH(Si)(Si), which leaves", "length_ang": 1.965, "bond_order": 0.46, "charge": -1.08, "hydrogen_bonds_accepted": 0}, {"atoms": "Si2–N1", "group": "NH₃", "length_ang": 1.927, "bond_order": 0.47, "charge": -0.76, "hydrogen_bonds_accepted": 0, "angle_from_the_leaving_atom": 176}, {"atoms": "Si2–F3", "group": "F", "length_ang": 1.695, "bond_order": 0.5, "charge": -0.61, "hydrogen_bonds_accepted": 1, "angle_from_the_leaving_atom": 90}, {"atoms": "Si2–F4", "group": "F", "length_ang": 1.692, "bond_order": 0.51, "charge": -0.62, "hydrogen_bonds_accepted": 0, "angle_from_the_leaving_atom": 91}, {"atoms": "Si2–F8", "group": "F", "length_ang": 1.693, "bond_order": 0.51, "charge": -0.62, "hydrogen_bonds_accepted": 0, "angle_from_the_leaving_atom": 88}, {"atoms": "Si2–O10", "group": "OH", "length_ang": 1.749, "bond_order": 0.56, "charge": -0.84, "hydrogen_bonds_accepted": 1, "angle_from_the_leaving_atom": 92}], "imaginary_modes_counted_as_real_per_cm": ["36i"]}, {"point": "saddle 5", "what": "Between the two ends of its descents, Si2–N5 breaks.", "unstable_mode_per_cm": "68i", "that_mode_mostly_changes": ["Si2–N5"], "free_energy_at_25_C_kJ_per_mol": {"ωB97M-V": -58.5, "PBE0-D3(BJ)": -45.0, "r²SCAN-D4": -55.4, "LC-ωPBE-D3(BJ)": -51.9, "ωB97M-V in C-PCM": -57.4}, "energy_without_thermal_terms_by_ωB97M-V_kJ_per_mol": -140.0, "centre": "Si2", "centre's_charge": 1.99, "centre's_neighbours": [{"atoms": "Si2–N5", "group": "NH(Si)(Si), which leaves", "length_ang": 2.833, "bond_order": 0.09, "charge": -1.16, "hydrogen_bonds_accepted": 0}, {"atoms": "Si2–N1", "group": "NH₃", "length_ang": 1.91, "bond_order": 0.48, "charge": -0.77, "hydrogen_bonds_accepted": 0, "angle_from_the_leaving_atom": 85}, {"atoms": "Si2–F3", "group": "F", "length_ang": 1.649, "bond_order": 0.57, "charge": -0.6, "hydrogen_bonds_accepted": 0, "angle_from_the_leaving_atom": 75}, {"atoms": "Si2–F4", "group": "F", "length_ang": 1.632, "bond_order": 0.59, "charge": -0.61, "hydrogen_bonds_accepted": 0, "angle_from_the_leaving_atom": 175}, {"atoms": "Si2–F8", "group": "F", "length_ang": 1.663, "bond_order": 0.56, "charge": -0.61, "hydrogen_bonds_accepted": 0, "angle_from_the_leaving_atom": 84}, {"atoms": "Si2–O10", "group": "OH", "length_ang": 1.695, "bond_order": 0.65, "charge": -0.85, "hydrogen_bonds_accepted": 1, "angle_from_the_leaving_atom": 79}], "other_imaginary_modes_counted_as_real_per_cm": ["104i"]}, {"point": "the products' complex", "molecules": "SiH₄NOF₃ + Si₂H₈N⁺ + Cl⁻ + 2 H₂O", "free_energy_at_25_C_kJ_per_mol": {"ωB97M-V": -86.5, "PBE0-D3(BJ)": -79.7, "r²SCAN-D4": -84.4, "LC-ωPBE-D3(BJ)": -82.7, "ωB97M-V in C-PCM": -89.3}, "energy_without_thermal_terms_by_ωB97M-V_kJ_per_mol": -163.6, "centre": "Si2", "centre's_charge": 2.01, "centre's_neighbours": [{"atoms": "Si2–N5", "group": "NH₂(Si)(Si), which leaves", "length_ang": 3.896, "bond_order": 0, "charge": -0.96, "hydrogen_bonds_accepted": 0}, {"atoms": "Si2–N1", "group": "NH₃", "length_ang": 1.937, "bond_order": 0.46, "charge": -0.79, "hydrogen_bonds_accepted": 0}, {"atoms": "Si2–F3", "group": "F", "length_ang": 1.636, "bond_order": 0.59, "charge": -0.6, "hydrogen_bonds_accepted": 0}, {"atoms": "Si2–F4", "group": "F", "length_ang": 1.67, "bond_order": 0.55, "charge": -0.63, "hydrogen_bonds_accepted": 0}, {"atoms": "Si2–F8", "group": "F", "length_ang": 1.633, "bond_order": 0.6, "charge": -0.6, "hydrogen_bonds_accepted": 0}, {"atoms": "Si2–O10", "group": "OH", "length_ang": 1.645, "bond_order": 0.73, "charge": -0.91, "hydrogen_bonds_accepted": 1}]}], "net_reaction": {"about": "That bond's reaction with the neutral reagent, between separate molecules in the continuum with no explicit water, each at 1 mol/L but for water, which is pure. Against eight measured equilibria, ωB97M-V's net reactions are 28 kJ/mol (109%) too favourable for the four in which HF replaces a borate's OH, and 6 (47%) off on average for the rest. Against the NBS tables (Wagman et al., J. Phys. Chem. Ref. Data 11, Suppl. 2, 1982), ωB97M-V in SMD hydrates a lone HF 14 kJ/mol (43%) too weakly, and a water 4 kJ/mol (16%) too strongly, which by itself makes the side with HF too high.", "smiles": "F + N[Si](F)(F)N([SiH3])[SiH3] >> N[Si](F)(F)F + [SiH3]N[SiH3]", "free_energy_at_25_C_kJ_per_mol": {"ωB97M-V": -66.1, "PBE0-D3(BJ)": -62.6, "r²SCAN-D4": -72.3, "LC-ωPBE-D3(BJ)": -59.6, "CCSD(T)": -68.0, "ωB97M-V in C-PCM": -67.3}, "energy_without_thermal_terms_by_ωB97M-V_kJ_per_mol": -51.6}, "other_saddles_or_held_points": {"about": "These are the structures' own B3LYP-D4 energies, with no thermal terms, above the reactants' complex. None is on the paths above.", "list": [{"between": ["the products' complex", "intermediate 3"], "is_a_saddle": true, "energy_kJ_per_mol": -56.5, "changing_bonds_ang": ["Si–N 2.86", "O–H 1.36", "O–H 1.09"]}, {"between": ["an adduct", "an adduct"], "is_a_saddle": true, "energy_kJ_per_mol": -34.6, "changing_bonds_ang": ["O–H 1.17", "O–H 1.25"]}, {"between": ["intermediate 3", "an adduct"], "is_a_saddle": true, "energy_kJ_per_mol": -30.6, "changing_bonds_ang": ["Si–O 2.98"]}, {"between": ["intermediate 4", "an adduct"], "is_a_saddle": true, "energy_kJ_per_mol": -17.2, "changing_bonds_ang": ["Si–F 2.57", "F–H 1.03", "O–H 1.38"]}, {"between": ["intermediate 1", "an adduct"], "is_a_saddle": true, "energy_kJ_per_mol": -14.8, "changing_bonds_ang": ["N–H 1.31", "O–H 1.22"]}, {"between": ["intermediate 2", "an adduct"], "is_a_saddle": true, "energy_kJ_per_mol": -10.3, "changing_bonds_ang": ["Si–F 2.34", "F–H 1.07", "O–H 1.30"]}, {"between": ["an adduct", "an adduct"], "is_a_saddle": true, "energy_kJ_per_mol": -4.5, "changing_bonds_ang": ["N–H 1.33", "O–H 1.20"]}, {"between": ["the reactants' complex", "an adduct"], "is_a_saddle": false, "energy_kJ_per_mol": 9.8, "changing_bonds_ang": ["Si–O 3.37"]}]}, "starts_in_the_search": 10480, "doubts": ["Some of these results are doubtful; see the notes after them."], "series": ["Si–N(SiH₃)₂, with NH₂ or F on the centre, in which what changes is the number of F groups on the centre", "Si(NH₂)F₂–N(SiH₃)₂ with each etchant"], "structures_ang": {"the separate cluster": ["N 1.735 1.471 -0.707", "Si 0.326 1.342 0.193", "F 0.452 1.795 1.737", "F -0.692 2.445 -0.391", "N -0.315 -0.230 0.157", "Si -1.493 -0.810 1.329", "Si 0.149 -1.332 -1.137", "H 2.007 2.350 -1.144", "H 2.539 0.867 -0.544", "H -1.907 0.328 2.180", "H -2.674 -1.357 0.619", "H -0.908 -1.881 2.170", "H 1.595 -1.646 -1.083", "H -0.629 -2.575 -0.913", "H -0.184 -0.768 -2.466"], "the reactants' complex": ["N -1.031 -1.370 1.132", "Si 0.456 -2.344 0.918", "F 0.017 -3.523 -0.049", "F 0.694 -2.986 2.354", "N 1.761 -1.458 0.378", "Si 2.297 -1.378 -1.316", "Si 2.778 -0.550 1.523", "F -0.185 1.100 1.874", "Cl -1.269 -0.618 -1.877", "O -3.469 1.669 -1.926", "O 0.017 1.813 -0.369", "O -1.831 3.639 -0.957", "H -1.396 -1.116 0.177", "H -0.824 -0.453 1.601", "H 2.001 -0.049 -1.886", "H 1.649 -2.458 -2.082", "H 3.768 -1.568 -1.287", "H 4.078 -1.243 1.670", "H 2.076 -0.497 2.820", "H 2.999 0.801 0.965", "H -0.089 1.457 0.848", "H -1.782 -1.845 1.653", "H -4.191 1.411 -1.332", "H -2.846 0.905 -1.909", "H -0.306 1.053 -0.914", "H -0.636 2.553 -0.553", "H -2.221 4.059 -0.175", "H -2.515 2.998 -1.280"], "saddle 1": ["N -0.447 -1.534 -0.022", "Si 0.843 -1.118 -1.200", "F 0.355 -2.094 -2.398", "F 2.220 -1.808 -0.800", "N 0.861 0.418 -1.882", "Si 2.072 1.651 -1.531", "Si -0.342 0.833 -3.107", "F 1.523 0.068 0.733", "Cl -2.562 0.775 0.467", "O 0.052 1.560 1.807", "O 0.030 -2.044 2.643", "O -2.290 -0.718 3.268", "H -1.159 -0.762 0.072", "H -0.973 -2.366 -0.322", "H 2.233 2.408 -2.798", "H 3.361 1.027 -1.170", "H 1.626 2.599 -0.487", "H -1.544 0.001 -2.887", "H -0.670 2.268 -2.941", "H 0.185 0.607 -4.473", "H 0.297 2.475 1.586", "H -0.120 -1.723 0.969", "H 0.844 0.780 1.244", "H -0.845 1.406 1.391", "H 0.771 -1.554 3.032", "H -0.784 -1.577 2.958", "H -3.039 -1.313 3.427", "H -2.500 -0.266 2.420"], "intermediate 1": ["N 1.022 0.623 0.775", "Si 0.572 -0.584 -0.561", "F -0.049 0.055 -1.934", "F 2.129 -0.366 -1.168", "N 0.759 -2.275 -0.308", "Si -0.562 -3.216 0.370", "Si 2.287 -3.035 -0.733", "F -1.022 -0.574 0.103", "Cl 0.959 3.719 -0.019", "O -1.356 2.671 -1.838", "O -1.421 3.111 1.918", "O -2.510 1.636 0.161", "H 0.398 0.582 1.589", "H 1.002 1.620 0.443", "H -0.908 -2.782 1.744", "H -1.776 -3.168 -0.479", "H -0.111 -4.626 0.438", "H 2.592 -2.912 -2.178", "H 2.168 -4.477 -0.414", "H 3.417 -2.487 0.055", "H -0.963 1.896 -2.277", "H -1.099 2.629 2.697", "H -2.112 2.197 0.942", "H -0.593 3.095 -1.369", "H 1.980 0.471 1.113", "H -2.108 2.072 -0.703", "H -2.084 0.745 0.212", "H -0.608 3.380 1.421"], "saddle 2": ["N 0.647 0.319 0.820", "Si 0.183 -0.485 -0.882", "F -0.359 -0.720 -2.448", "F 1.662 0.080 -1.439", "N 0.736 -2.122 -0.472", "Si -0.375 -3.222 0.278", "Si 2.357 -2.585 -0.876", "F -1.380 -0.674 -0.283", "Cl 1.231 3.546 0.113", "O -0.502 1.488 -1.269", "O -1.336 3.564 1.729", "O -2.603 2.030 0.358", "H -0.126 0.277 1.492", "H 0.946 1.307 0.765", "H -0.859 -2.732 1.595", "H -1.567 -3.512 -0.561", "H 0.319 -4.513 0.518", "H 2.556 -4.009 -0.505", "H 3.377 -1.790 -0.139", "H 2.650 -2.458 -2.327", "H 0.096 2.238 -0.981", "H -1.167 3.211 2.620", "H -2.007 2.762 1.080", "H -0.662 1.608 -2.221", "H 1.428 -0.193 1.240", "H -1.936 1.738 -0.321", "H -2.865 1.232 0.849", "H -0.445 3.614 1.270"], "intermediate 2": ["N 0.140 -2.254 1.128", "Si 0.585 -0.624 0.177", "F -1.048 -0.592 -0.328", "F 2.203 -0.951 0.476", "N 0.319 0.402 1.615", "Si 1.655 0.723 2.670", "Si -1.239 1.113 1.876", "F 0.984 0.628 -0.895", "Cl -0.672 -1.464 -3.981", "O 0.821 -1.826 -1.356", "O -2.022 0.638 -2.437", "O -0.401 2.539 -2.232", "H 0.798 -2.431 1.894", "H -0.792 -2.202 1.550", "H 2.778 1.426 1.995", "H 2.206 -0.518 3.279", "H 1.193 1.591 3.782", "H -1.178 1.986 3.075", "H -1.689 1.953 0.735", "H -2.296 0.095 2.123", "H 0.313 -1.670 -2.208", "H -1.610 -0.041 -3.085", "H -1.853 0.231 -1.549", "H 1.752 -1.959 -1.605", "H 0.149 -3.088 0.533", "H 0.043 2.798 -3.056", "H 0.256 2.009 -1.730", "H -1.398 1.486 -2.447"], "saddle 3": ["N 0.225 -2.392 2.562", "Si 0.498 -1.184 1.071", "F 0.425 -2.534 0.065", "F 2.147 -1.333 1.357", "N 0.743 -0.020 -0.370", "Si 0.310 -0.651 -1.968", "Si 2.296 0.843 -0.358", "F 0.292 0.083 2.144", "Cl -3.210 1.113 1.487", "O -1.391 -1.159 0.893", "O -1.260 3.128 -2.290", "O -0.746 2.027 0.022", "H 0.615 -2.012 3.430", "H -0.765 -2.586 2.744", "H 1.291 -1.643 -2.468", "H 0.308 0.501 -2.906", "H -1.048 -1.234 -1.942", "H 2.556 1.433 0.969", "H 3.422 -0.023 -0.779", "H 2.177 1.942 -1.350", "H -2.205 3.139 -2.512", "H -0.984 2.450 -0.867", "H -1.599 1.782 0.493", "H -1.990 -0.377 1.129", "H 0.679 -3.297 2.404", "H -0.850 2.581 -2.981", "H -0.133 1.092 -0.155", "H -1.806 -1.667 0.177"], "intermediate 3": ["N -0.416 1.580 2.687", "Si 0.259 0.638 1.162", "F 0.035 -0.816 1.966", "F 0.326 2.081 0.313", "N 0.964 -0.323 -0.397", "Si 1.944 0.722 -1.521", "Si 1.681 -1.947 0.007", "F 1.807 0.822 1.757", "Cl -0.960 -1.493 -2.767", "O -1.449 0.455 0.542", "O -2.030 1.314 -1.832", "O -2.354 -1.915 0.017", "H -0.209 1.087 3.562", "H -0.002 2.514 2.769", "H 2.948 1.457 -0.732", "H 1.025 1.610 -2.253", "H 2.622 -0.190 -2.467", "H 2.627 -1.785 1.124", "H 2.406 -2.403 -1.199", "H 0.584 -2.879 0.314", "H -1.680 0.912 -0.338", "H -1.969 -1.949 -0.892", "H -1.902 -2.622 0.506", "H -1.819 -0.491 0.465", "H -1.433 1.710 2.656", "H -1.432 2.009 -2.149", "H -1.733 0.493 -2.295", "H 0.158 -0.591 -1.006"], "saddle 4": ["N -1.461 -0.155 0.691", "Si -0.453 -1.396 -0.381", "F -0.581 -2.549 0.843", "F -1.884 -1.917 -1.084", "N 1.218 -0.767 0.520", "Si 2.718 -1.002 -0.466", "Si 1.411 -1.341 2.230", "F 0.497 -2.401 -1.336", "Cl 0.641 2.249 1.415", "O -0.261 -0.065 -1.551", "O -1.435 3.551 -0.485", "O -1.879 1.624 -2.137", "H -2.284 0.177 0.177", "H -0.941 0.692 0.987", "H 3.126 -2.415 -0.363", "H 3.748 -0.141 0.161", "H 2.492 -0.570 -1.855", "H 0.189 -1.028 2.989", "H 2.555 -0.582 2.787", "H 1.741 -2.777 2.219", "H -2.203 3.807 0.051", "H -1.119 0.784 -1.847", "H -2.785 1.285 -2.037", "H 0.194 -0.317 -2.370", "H -1.818 -0.600 1.542", "H -0.777 3.186 0.159", "H -1.766 2.397 -1.476", "H 1.120 0.271 0.620"], "intermediate 4": ["N -0.319 1.924 2.127", "Si 0.270 0.987 0.549", "F 0.134 -0.474 1.396", "F 0.377 2.449 -0.297", "N 0.994 0.013 -0.996", "Si 0.849 0.895 -2.571", "Si 2.645 -0.686 -0.724", "F 1.856 1.182 1.111", "Cl -0.524 -2.724 -1.836", "O -1.377 0.779 -0.003", "O -1.981 -2.005 2.281", "O -2.574 -1.388 -0.164", "H -1.325 1.814 2.289", "H 0.157 1.590 2.970", "H 1.841 1.986 -2.592", "H -0.534 1.374 -2.739", "H 1.176 -0.087 -3.628", "H 3.638 0.402 -0.795", "H 2.874 -1.622 -1.848", "H 2.678 -1.421 0.550", "H -1.717 1.482 -0.574", "H -1.952 -1.931 -0.758", "H -2.455 -1.755 0.779", "H -2.111 -0.432 -0.116", "H -0.138 2.931 2.067", "H -1.132 -1.527 2.187", "H -1.741 -2.926 2.466", "H 0.390 -0.832 -1.130"], "saddle 5": ["N -1.510 -0.537 0.952", "Si -0.515 -1.833 -0.038", "F 0.023 -2.395 1.416", "F -1.817 -2.787 -0.273", "N 1.721 -0.212 0.594", "Si 2.897 -0.562 -0.647", "Si 2.058 -0.412 2.299", "F 0.609 -2.773 -0.823", "Cl -0.165 2.486 1.292", "O -0.549 -0.730 -1.325", "O -0.896 1.802 -1.499", "O -3.380 2.240 -1.940", "H -2.344 -0.238 0.434", "H -1.000 0.337 1.181", "H 3.481 -1.894 -0.371", "H 4.005 0.433 -0.662", "H 2.257 -0.538 -1.981", "H 0.816 -0.312 3.093", "H 3.000 0.627 2.798", "H 2.699 -1.733 2.488", "H -0.657 2.133 -0.566", "H -3.903 2.248 -1.121", "H -3.546 3.103 -2.354", "H -0.030 -1.004 -2.097", "H -1.839 -0.924 1.842", "H -0.773 0.784 -1.470", "H -1.892 1.998 -1.662", "H 1.250 0.692 0.442"], "the products' complex": ["N -2.911 -0.103 -0.354", "Si -1.754 -1.650 -0.486", "F -1.512 -1.202 -2.041", "F -0.814 -3.013 -0.710", "N 1.767 -0.090 0.097", "Si 2.098 -0.218 -1.694", "Si 3.020 -0.660 1.295", "F -3.066 -2.563 -0.153", "Cl 1.043 2.838 0.833", "O -0.766 -1.089 0.703", "O -1.226 1.090 2.144", "O -1.314 2.174 -1.205", "H -2.394 0.766 -0.598", "H -3.705 -0.167 -0.999", "H 1.977 -1.649 -2.028", "H 1.083 0.616 -2.362", "H 3.469 0.290 -1.888", "H 4.155 0.273 1.171", "H 3.378 -2.034 0.892", "H 2.372 -0.604 2.618", "H 1.555 0.927 0.324", "H -0.514 1.701 1.841", "H 0.854 -0.573 0.312", "H -1.004 -0.282 1.243", "H -3.307 0.028 0.582", "H -1.036 0.928 3.081", "H -0.570 2.402 -0.604", "H -0.880 1.862 -2.014"]}, "notes_on_the_results": {"doubts": ["For saddle 5: a further imaginary mode of 104i cm⁻¹ remained, though it was pushed along that mode and relaxed again."]}, "run_times": ["search by a learned potential (OrbMol-v2) plus a model of solvation (28 atoms): 1,169 s on 32 vCPUs (AMD EPYC).", "convergence of saddles, with the descents to their ends, by B3LYP-D4 in C-PCM water, in PySCF, 14 runs (28 atoms): 371 to 1,335 s each on 16 vCPUs (AMD EPYC, Intel Xeon).", "relaxation of the lowest candidates by B3LYP-D4 in C-PCM water, in PySCF, 7 runs (28 atoms): 372 to 672 s each on 16 vCPUs (AMD EPYC, Intel Xeon).", "vibrations by B3LYP-D4 in C-PCM water, in PySCF, 12 runs (28 atoms): 481 to 1,592 s each on 32 vCPUs (AMD EPYC, Intel Xeon).", "def2-TZVPD single points in PySCF, in four functionals in SMD water, and in ωB97M-V also in C-PCM and a vacuum, 18 runs (28 atoms): 492 to 918 s each on 8 vCPUs (AMD EPYC, Intel Xeon).", "search by a learned potential (OrbMol-v2) plus a model of solvation, 2 runs (13 to 15 atoms): 185 to 255 s each on 16 vCPUs (AMD EPYC, Intel Xeon).", "relaxation of the lowest candidates by B3LYP-D4 in C-PCM water, in PySCF, 5 runs (2 to 15 atoms): 12 to 258 s each on 4 vCPUs (AMD EPYC).", "vibrations by B3LYP-D4 in C-PCM water, in PySCF (15 atoms): 190 s on 16 vCPUs (AMD EPYC).", "vibrations by B3LYP-D4 in C-PCM water, in PySCF, 4 runs (2 to 13 atoms): 7 to 166 s each on 4 vCPUs (AMD EPYC).", "search by a learned potential (OrbMol-v2) plus a model of solvation, 3 runs (2 to 10 atoms): 11 to 133 s each on 4 vCPUs (AMD EPYC).", "def2-TZVPD single points in PySCF, in four functionals in SMD water, and in ωB97M-V also in C-PCM and a vacuum, 5 runs (2 to 15 atoms): 11 to 171 s each on 4 vCPUs (AMD EPYC)."]}